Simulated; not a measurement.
{"formula": "TmHIBr", "space_group": "R3m", "property": "band gap", "method": {"name": "HSE06, without phonons or spin–orbit coupling, but for the values that name the coupling", "program": "our DFT code"}, "notes": ["HSE06's band edges were sought on its k-mesh, at points where the ground state's bands lie at or near their edges, and where its own levels pointed to a narrower gap. So a place that symmetry doesn't fix is usually taken from those bands, and is only rough.", "Real 4f levels can lie within the gap, and absorb light below it.", "Coordinates of k are in the reciprocal axes of the conventional cell.", "The remaining notes are on the crystal's structure and ground state.", "Tm is calculated as trivalent, with its 4f electrons held in the core, so their moment and levels are left out. Its PAW file is pslibrary's, regenerated with an added f projector that was set by agreement with VASP.", "Tm's empty 4f level may really lie below the conduction band, and narrow the gap.", "The ground state's values with spin–orbit coupling are our DFT code's without it, plus the changes that VASP finds in r²SCAN, since our DFT code can't add it with our PAW files that hold 4f electrons in the core."], "caution": "The crystal's structure or ground state is in some doubt; see the notes after the results.", "structure": {"cell": {"a": 3.835, "c": 21.971}, "sites": [["Tm", "3a", 0, 0, 0], ["H", "3a", 0, 0, 0.3319], ["I", "3a", 0, 0, 0.5704], ["Br", "3a", 0, 0, 0.7509]], "relaxed_in": "r²SCAN+rVV10", "starting_structure": "a calculated one from the Alexandria database"}, "values": {"band_gap_eV": 4.09, "gap_type": "indirect", "valence_top_at": "near k = (0.03, 0.03, 1.5)", "conduction_bottom_at": "near k = (0.2, 0.02, 0)", "least_direct_gap_eV": 4.3, "least_direct_gap_at": "near k = (0.02, 0.01, 1.5)", "band_gap_with_spin_orbit_eV": 3.84, "least_direct_gap_with_spin_orbit_eV": 4.02}, "ground_state": {"method": "r²SCAN+rVV10", "program": "our DFT code", "energy_above_hull_meV_per_atom": 9, "band_gap_eV": 3.59, "band_gap_with_spin_orbit_eV": 3.34, "magnetic_order_without_4f_moments": "none"}, "notes_on_the_results": {"notes": ["The gap with spin–orbit coupling is HSE06's, less the 0.25 eV that the coupling takes from the gap in VASP's r²SCAN on this structure. That is only an estimate, and may be too wide, since VASP's band edges weren't searched for. The least direct gap with it is estimated in the same way. The coupling can't be added in our DFT code, since our PAW files with 4f electrons in the core are only scalar-relativistic.", "The remaining notes are on the crystal's structure and ground state.", "The ground state's band edges weren't searched for again with spin–orbit coupling, so its gap with that may be too wide."], "on_the_method": {"known_error": "In our tests on ten ionic halides to which it gave 4 to 6 eV, HSE06 was 1.1 to 2.6 eV narrower than the measured band gap."}}, "run_times": {"this_property": ["Our DFT code, HSE06 single point with band energies (4 atoms, 50 k-points, bands at 4 k-points): 19 s on 16 vCPUs (Intel Xeon)."]}}